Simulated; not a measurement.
{"material": "amorphous SiO₂/largely crystalline HfO₂ with an oxide layer of 75% V and 25% Nb", "family": "dipole layers between amorphous silica and largely crystalline hafnia", "design": {"dopant": "V", "codopant": "Nb", "share": 25}, "added_cations_1e14_per_cm2": {"Nb": 1.81, "V": 5.44}, "method": "Learned potentials made this structure. NEP89 quenched the two films, and PET-MAD relaxed them, and then, with every mass set to 25 u, melted the middle of the stack at 5000 K, held it at 3200 K for 4.5 ps, cooled it to 1400 K in 9 ps and then to 100 K, and relaxed it. r²SCAN at 500 eV (PAW, Γ point, dipole correction) then relaxed it for up to 12 steps, towards 0.12 eV/Å. Atoms tagged 0 stayed where the potentials put them, and those tagged 2 moved as one body. The undoped stacks' and crystalline oxides' values were calculated beforehand in the DFT code, with the same PAW files. A threshold shift is the vacuum step of a blank, which is the same stack with a layer of HfO₂, less this stack's.", "check_against_measurements": "This method missed its check: for six elements, differences between mean shifts were 0.32 V off, where 0.25 was allowed and predicting no change gives 0.44. That supports a large change's direction, and not its size. The other quantities are unchecked. No measured shift was compared for Nb. No measured shift was compared for V.", "limits": "There is no silicon channel, gate metal or fixed charge, and the layer was put at the interface by hand. The potentials have no explicit long-range electrostatics. PET-MAD's energies favour large dipoles more than r²SCAN's do, so it probably exaggerates differences between layers. The slab's free faces can set its gap. The melt's height is fixed by an assumed volume for each oxide, which the added thickness mostly repeats.", "note": "This is one small glass. Its step scatters from glass to glass by 0.6 to 1.2 V, depending on the layer, so only the mean of many is a prediction. A state's shares are as the DFT code divides it among the atoms, and another division would give other shares.", "zero_of_the_shifts": "The blank only adds HfO₂ to HfO₂, which should shift nothing, yet its vacuum step lies 0.26 ± 0.05 V from that of the stack with no layer, for an unknown cause. So the zero of these shifts is unsure by about that much, and those from the blank were mostly more negative than the measured ones.", "threshold_shift_of_all_cells_V": {"mean": -0.271, "standard_error": 0.072, "cells": 125, "mean_from_the_stack_with_no_layer": -0.012}, "r2SCAN": {"vacuum_step_hafnia_less_silica_eV": -0.958, "slab_gap_eV": 1.418, "highest_filled_state_shares": {"Si": 0.0, "O": 0.95, "Hf": 0.05, "V": 0.0, "Nb": 0.0}, "lowest_empty_state_shares": {"Si": 0.0, "O": 0.26, "Hf": 0.02, "V": 0.71, "Nb": 0.01}, "threshold_shift_V": -0.522, "largest_force_left_eV_per_angstrom": 0.09, "dopants": {"Nb": {"effective_coordination_number": 4.06, "oxygen_bond_angstrom": 1.885, "share_of_its_oxygens_on_Si": 0.44, "share_of_its_oxygens_on_Hf": 0.22}, "V": {"effective_coordination_number": 4.0, "oxygen_bond_angstrom": 1.729, "share_of_its_oxygens_on_Si": 0.05, "share_of_its_oxygens_on_Hf": 0.68}}, "Si_O_Si_bridges": 43, "oxygens_on_one_Si": 10, "O_O_bonds": 0}, "structure_from_the_learned_potentials": {"cell_angstrom": [10.5, 10.5, 30.0], "elements": "Si O Si O O O O O O Si O O Si O O O Si O O O Si O O O Si O O O O O Si O Si Si Si Si Si Si O O O O O Si Si O O O Si O O Si O Si Si O O Si O Si O O O O Si O O O O O Si O O Hf O O O O O O O O Hf Hf O Hf O O Hf O O O O O O O O O Hf Hf Hf Hf Hf Hf Hf O Hf O O O O O Hf Hf Hf Hf O O O Hf O O O Hf O O O Hf O O O O O Hf Hf O O O O Hf O Hf O O O O V O O V O O O V V O O Nb V O V O O O O Nb O O O O O O", "tags": "0010100110000100011111110000010100001110001101101101011001100100011011102112212211121121212121122212121112211112112122112222112222121221121212211111111111111111111111111111", "positions_angstrom": [[4.132, 8.754, 5.971], [2.688, 8.373, 5.269], [10.082, 8.687, 13.201], [7.721, 10.191, 6.332], [10.319, 7.158, 13.794], [3.812, 10.216, 6.579], [1.936, 1.716, 6.089], [3.804, 3.016, 10.16], [3.878, 9.059, 12.662], [5.612, 3.394, 6.683], [0.353, 2.418, 8.179], [10.269, 0.332, 6.685], [8.254, 7.881, 8.506], [9.176, 2.835, 10.346], [8.756, 3.938, 7.941], [3.432, 5.638, 8.389], [9.342, 2.672, 8.773], [2.24, 0.692, 10.775], [1.473, 6.001, 9.903], [6.342, 2.799, 10.686], [3.466, 7.728, 11.754], [5.534, 5.177, 10.354], [7.572, 0.662, 11.084], [9.848, 6.253, 11.232], [0.407, 1.832, 6.641], [3.043, 1.366, 8.359], [9.001, 9.326, 8.489], [4.945, 4.82, 6.26], [0.233, 7.231, 5.591], [0.919, 9.51, 12.699], [9.237, 6.753, 6.029], [3.352, 7.836, 10.09], [8.638, 3.799, 6.315], [2.546, 6.866, 9.014], [3.883, 5.871, 6.834], [1.753, 7.31, 6.116], [0.957, 6.065, 11.433], [6.102, 1.334, 11.329], [0.553, 5.67, 15.928], [9.83, 2.774, 5.814], [2.514, 5.866, 5.939], [5.71, 3.415, 8.287], [8.06, 8.148, 16.145], [8.041, 9.536, 15.285], [7.04, 8.724, 6.113], [9.908, 8.402, 20.126], [9.295, 9.597, 14.266], [8.46, 1.379, 8.295], [5.286, 3.665, 9.83], [10.182, 0.765, 11.402], [4.424, 7.41, 6.859], [8.504, 7.132, 11.363], [5.634, 8.903, 5.309], [5.851, 5.686, 11.881], [8.845, 1.649, 11.431], [9.16, 6.843, 7.652], [8.917, 5.226, 5.601], [3.452, 1.417, 9.947], [7.85, 7.366, 9.927], [3.354, 1.25, 6.79], [6.888, 8.104, 7.635], [9.01, 8.522, 11.991], [7.098, 3.296, 6.018], [4.581, 2.198, 6.279], [8.854, 0.055, 7.445], [8.533, 0.061, 16.469], [4.834, 0.671, 10.514], [1.863, 7.658, 7.736], [7.272, 6.448, 12.137], [4.619, 6.68, 12.207], [1.149, 0.468, 11.97], [8.114, 7.74, 5.366], [8.937, 1.56, 24.677], [6.561, 10.321, 20.012], [0.172, 8.989, 17.594], [6.128, 1.557, 24.727], [8.938, 5.062, 24.674], [7.693, 9.064, 21.062], [1.198, 3.308, 22.915], [3.693, 8.558, 24.678], [1.404, 4.682, 18.417], [2.377, 4.614, 20.903], [1.281, 0.104, 17.676], [10.232, 10.306, 24.303], [10.156, 1.916, 20.672], [7.021, 3.118, 13.824], [3.688, 1.564, 24.673], [0.264, 1.733, 18.08], [7.565, 1.559, 23.204], [7.763, 5.08, 21.004], [3.729, 6.807, 22.718], [4.228, 9.125, 15.792], [8.944, 8.56, 24.677], [0.619, 3.256, 14.751], [9.543, 3.854, 17.222], [3.685, 5.062, 24.678], [6.127, 5.058, 24.728], [3.723, 3.315, 22.718], [8.479, 3.184, 20.597], [4.982, 6.808, 24.304], [8.682, 8.673, 17.947], [2.316, 5.06, 23.202], [2.935, 5.81, 19.44], [9.289, 6.368, 20.438], [8.878, 1.759, 17.5], [6.448, 3.309, 22.914], [10.235, 6.809, 24.299], [6.607, 9.887, 14.598], [8.621, 0.056, 18.978], [2.633, 7.716, 18.603], [7.747, 1.317, 21.11], [8.974, 3.307, 22.72], [1.256, 3.085, 20.134], [4.624, 8.973, 17.844], [7.565, 5.059, 23.203], [3.474, 0.096, 20.489], [8.977, 10.307, 22.719], [0.878, 5.059, 24.725], [7.72, 2.652, 18.783], [9.563, 10.42, 20.758], [0.878, 1.558, 24.731], [6.134, 8.56, 24.729], [6.451, 10.308, 22.911], [4.977, 3.309, 24.301], [3.85, 4.782, 17.867], [4.958, 5.95, 19.952], [6.453, 6.81, 22.917], [4.985, 10.307, 24.302], [1.201, 10.309, 22.915], [3.728, 10.305, 22.72], [10.074, 4.444, 20.232], [8.978, 6.81, 22.717], [4.858, 9.096, 19.905], [2.32, 8.56, 23.204], [2.314, 1.559, 23.204], [2.305, 1.639, 21.11], [1.192, 0.756, 15.692], [1.204, 6.81, 22.909], [5.731, 4.108, 15.499], [10.228, 3.307, 24.304], [3.192, 10.379, 18.288], [7.569, 8.559, 23.205], [0.884, 8.557, 24.726], [2.404, 8.68, 21.045], [8.539, 2.372, 12.834], [5.958, 4.434, 12.881], [6.159, 6.244, 18.788], [6.484, 9.643, 18.039], [7.571, 7.192, 19.22], [3.568, 3.169, 17.476], [9.659, 6.454, 18.27], [5.902, 1.541, 12.947], [0.919, 4.864, 12.559], [1.761, 2.03, 14.759], [1.341, 8.297, 19.749], [1.615, 1.554, 13.086], [5.09, 1.113, 20.377], [4.664, 9.994, 14.221], [0.009, 5.16, 17.482], [0.998, 10.188, 19.75], [6.415, 3.5, 16.836], [2.879, 2.975, 15.935], [2.695, 2.441, 18.695], [3.705, 0.95, 14.503], [5.184, 2.42, 17.47], [10.376, 5.229, 14.15], [1.007, 6.67, 20.226], [5.331, 7.085, 17.609], [1.985, 7.143, 12.129], [7.606, 2.56, 15.933], [6.786, 4.874, 17.897], [8.683, 4.667, 14.164]]}, "structure_after_r2SCAN": {"cell_angstrom": [10.5, 10.5, 30.0], "elements": "Si O Si O O O O O O Si O O Si O O O Si O O O Si O O O Si O O O O O Si O Si Si Si Si Si Si O O O O O Si Si O O O Si O O Si O Si Si O O Si O Si O O O O Si O O O O O Si O O Hf O O O O O O O O Hf Hf O Hf O O Hf O O O O O O O O O Hf Hf Hf Hf Hf Hf Hf O Hf O O O O O Hf Hf Hf Hf O O O Hf O O O Hf O O O Hf O O O O O Hf Hf O O O O Hf O Hf O O O O V O O V O O O V V O O Nb V O V O O O O Nb O O O O O O", "tags": "0010100110000100011111110000010100001110001101101101011001100100011011102112212211121121212121122212121112211112112122112222112222121221121212211111111111111111111111111111", "positions_angstrom": [[4.132, 8.754, 5.971], [2.688, 8.373, 5.269], [9.99, 8.716, 13.157], [7.721, 10.191, 6.332], [10.231, 7.19, 13.739], [3.812, 10.216, 6.579], [1.936, 1.716, 6.089], [3.779, 3.021, 10.158], [3.779, 9.086, 12.611], [5.612, 3.394, 6.683], [0.353, 2.418, 8.179], [10.269, 0.332, 6.685], [8.254, 7.881, 8.506], [9.142, 2.844, 10.345], [8.756, 3.938, 7.941], [3.432, 5.638, 8.389], [9.342, 2.672, 8.773], [2.201, 0.705, 10.77], [1.458, 6.006, 9.894], [6.309, 2.802, 10.69], [3.416, 7.736, 11.738], [5.497, 5.178, 10.358], [7.519, 0.658, 11.062], [9.807, 6.25, 11.215], [0.407, 1.832, 6.641], [3.043, 1.366, 8.359], [9.001, 9.326, 8.489], [4.945, 4.82, 6.26], [0.233, 7.231, 5.591], [0.839, 9.552, 12.71], [9.237, 6.753, 6.029], [3.337, 7.842, 10.08], [8.638, 3.799, 6.315], [2.546, 6.866, 9.014], [3.883, 5.871, 6.834], [1.753, 7.31, 6.116], [0.92, 6.073, 11.417], [6.054, 1.333, 11.319], [0.261, 5.699, 15.884], [9.83, 2.774, 5.814], [2.514, 5.866, 5.939], [5.71, 3.415, 8.287], [7.864, 8.099, 16.058], [7.869, 9.486, 15.204], [7.04, 8.724, 6.113], [9.473, 8.419, 19.992], [9.139, 9.585, 14.206], [8.46, 1.379, 8.295], [5.263, 3.669, 9.823], [10.121, 0.752, 11.341], [4.424, 7.41, 6.859], [8.454, 7.121, 11.339], [5.634, 8.903, 5.309], [5.794, 5.692, 11.888], [8.788, 1.642, 11.408], [9.16, 6.843, 7.652], [8.917, 5.226, 5.601], [3.423, 1.423, 9.945], [7.809, 7.334, 9.9], [3.354, 1.25, 6.79], [6.888, 8.104, 7.635], [8.962, 8.533, 11.915], [7.098, 3.296, 6.018], [4.581, 2.198, 6.279], [8.854, 0.055, 7.445], [8.35, -0.005, 16.408], [4.796, 0.67, 10.497], [1.863, 7.658, 7.736], [7.222, 6.453, 12.126], [4.572, 6.703, 12.202], [1.081, 0.488, 11.937], [8.114, 7.74, 5.366], [8.425, 1.575, 24.541], [6.138, 10.362, 19.876], [-0.08, 8.958, 17.613], [5.616, 1.573, 24.591], [8.426, 5.078, 24.538], [7.246, 9.104, 20.929], [0.686, 3.324, 22.779], [3.181, 8.574, 24.542], [0.99, 4.684, 18.316], [1.884, 4.592, 20.779], [0.94, 0.154, 17.622], [9.72, 10.322, 24.168], [9.696, 1.939, 20.586], [6.946, 3.106, 13.794], [3.176, 1.58, 24.537], [-0.087, 1.796, 18.076], [7.053, 1.575, 23.068], [7.291, 5.098, 20.87], [3.217, 6.823, 22.582], [3.988, 9.077, 15.699], [8.432, 8.576, 24.541], [0.412, 3.303, 14.684], [9.154, 3.859, 17.088], [3.173, 5.078, 24.542], [5.615, 5.073, 24.592], [3.211, 3.331, 22.582], [8.02, 3.212, 20.476], [4.47, 6.824, 24.168], [8.366, 8.658, 17.89], [1.804, 5.075, 23.066], [2.512, 5.827, 19.408], [8.85, 6.379, 20.34], [8.547, 1.735, 17.409], [5.936, 3.325, 22.778], [9.723, 6.824, 24.163], [6.443, 9.867, 14.536], [8.25, 0.076, 18.874], [2.25, 7.7, 18.489], [7.278, 1.35, 20.975], [8.462, 3.323, 22.584], [0.797, 3.052, 19.944], [4.249, 8.933, 17.761], [7.053, 5.075, 23.067], [3.047, 0.083, 20.405], [8.465, 10.323, 22.584], [0.366, 5.075, 24.589], [7.326, 2.622, 18.616], [9.146, 10.442, 20.667], [0.366, 1.573, 24.595], [5.622, 8.576, 24.593], [5.939, 10.323, 22.776], [4.465, 3.325, 24.166], [3.449, 4.818, 17.841], [4.519, 5.98, 19.951], [5.941, 6.826, 22.781], [4.473, 10.323, 24.166], [0.689, 10.325, 22.779], [3.216, 10.321, 22.585], [9.605, 4.452, 20.065], [8.466, 6.826, 22.581], [4.459, 9.105, 19.816], [1.808, 8.576, 23.068], [1.802, 1.575, 23.068], [1.859, 1.656, 20.944], [0.995, 0.848, 15.664], [0.692, 6.826, 22.774], [5.599, 4.252, 15.53], [9.716, 3.323, 24.168], [2.818, 10.359, 18.179], [7.057, 8.575, 23.069], [0.372, 8.573, 24.591], [1.95, 8.651, 20.901], [8.473, 2.337, 12.827], [5.86, 4.445, 12.891], [5.762, 6.243, 18.818], [6.093, 9.645, 17.916], [7.188, 7.213, 19.176], [3.252, 3.228, 17.354], [9.248, 6.478, 18.15], [5.826, 1.547, 12.926], [0.88, 4.879, 12.544], [1.578, 2.1, 14.701], [0.907, 8.304, 19.563], [1.491, 1.621, 13.029], [4.638, 1.127, 20.257], [4.501, 9.994, 14.193], [-0.389, 5.174, 17.392], [0.602, 10.217, 19.682], [6.173, 3.514, 16.844], [2.725, 3.108, 15.73], [2.306, 2.431, 18.464], [3.554, 0.959, 14.473], [4.866, 2.481, 17.381], [10.237, 5.257, 14.072], [0.559, 6.681, 20.085], [4.984, 7.046, 17.582], [1.934, 7.164, 12.114], [7.298, 2.485, 15.843], [6.399, 4.848, 18.002], [8.55, 4.68, 14.054]]}, "run_times": ["melt and quench of 2 cells with the learned potential PET-MAD, 64 runs (172 atoms): 3,737 to 7,446 s each on 4 vCPUs (AMD EPYC, Intel Xeon).", "r²SCAN relaxation, 128 runs (172 atoms): 113 to 1,363 s each on 16 vCPUs (AMD EPYC, Intel Xeon).", "HSE06 single point, 4 runs (172 atoms): 660 to 1,230 s each on 16 vCPUs (AMD EPYC, Intel Xeon)."]}